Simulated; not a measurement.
{"formula": "YPtCu", "space_group": "Cmcm", "property": "relaxed structure and formation energy", "method": {"name": "r²SCAN", "program": "our DFT code", "known_error": "On alloys and other crystals with few anions or none in our tests, it missed measured formation enthalpies by 0.05 eV per atom and volumes by 1.5% on average. Its competing phases and elements may have used any of our builds. Put on one zero, their energies agreed within 0.13 meV per atom in nine of ten, but about one magnetic run in fifty ended in another state."}, "notes": ["A learned potential took the relaxation's first steps, and DFT finished it. No distortion of lower symmetry was looked for, except any that an order of spins or orbitals brings, so the crystal may be unstable against one.", "The values with spin–orbit coupling rest on a further run, with no atom moved. All the others leave it out. In our tests on six compounds, our DFT code and VASP differed by 0.01 eV per atom on average in the coupling's effect on the formation energy.", "The hull is built from a list of measured and predicted phases of these elements, in the same method. Most of those were relaxed by a learned potential and then loosely by DFT, which in a few left the potential's cell as it was.", "In our tests the cohesive energies of 22 transition metals missed by 0.4 eV per atom on average, and a compound carries its elements' errors in proportion.", "The states at the Fermi level are averaged over about 0.1 eV.", "The formation energy is relative to hcp Y (ferromagnetic in r²SCAN, unlike the real metal; the moments lower that metal by about 40 meV per Y atom), fcc Pt and fcc Cu.", "Our list of phases has no other structure of this formula, so none was compared."], "values": {"formation_energy_eV_per_atom": -0.86, "energy_above_hull_meV_per_atom": 41, "cohesive_energy_eV_per_atom": 5.43, "band_gap_eV": 0.0, "states_at_fermi_level_per_eV_per_atom": 0.45, "unenhanced_sommerfeld_coefficient_mJ_per_K2_per_mol_of_atoms": 1.06, "density_g_per_cm3": 10.34, "volume_Å3_per_atom": 18.61, "magnetic_order": "none", "formation_energy_with_spin_orbit_eV_per_atom": -0.844, "band_gap_with_spin_orbit_eV": 0.0, "states_at_fermi_level_with_spin_orbit_per_eV_per_atom": 0.43, "dimensions_of_bonding": 3, "is_polar": false, "nearest_neighbours_Å": {"Pt–Cu": 2.67, "Y–Pt": 2.88}, "neighbours": {"Y": "5 Pt (2 at 2.88 and 3 at 2.92 Å), 6 Cu (4 at 3.19 and 2 at 3.21 Å) and 4 Y at 3.55 Å", "Pt": "4 Cu at 2.67 Å and 5 Y (2 at 2.88 and 3 at 2.92 Å)", "Cu": "4 Pt at 2.67 Å, 2 Cu at 2.73 Å and 6 Y (4 at 3.19 and 2 at 3.21 Å)"}, "shortest_distances_of_other_pairs_Å": {"Pt–Pt": 3.3}, "lowest_mixture_of_other_formulas": [{"formula": "YPt", "space_group": "Pnma", "share_of_atoms": 0.667, "formation_energy_eV_per_atom": -1.351, "structure_is_from": "the Materials Project"}, {"formula": "Cu", "share_of_atoms": 0.333}], "energy_above_that_mixture_meV_per_atom": 41}, "structure": {"cell": {"a": 4.186, "b": 9.788, "c": 5.45}, "sites": [["Y", "4c", 0, 0.2965, 0.25], ["Pt", "4c", 0, 0.595, 0.25], ["Cu", "4a", 0, 0, 0]], "relaxed_in": "r²SCAN", "before_relaxation": {"source": "a calculated one from the Alexandria database", "space_group": "Cmcm", "cell": {"a": 4.256, "b": 9.803, "c": 5.476}, "sites": [["Y", "4c", 0, 0.2953, 0.25], ["Pt", "4c", 0, 0.595, 0.25], ["Cu", "4a", 0, 0, 0]]}}, "notes_on_the_results": {"notes": ["The relaxed crystal is itself among the listed phases, one from Alexandria.", "No lower state came from starting with parallel or opposed spins."]}, "run_times": {"relaxation_and_ground_state": ["The learned potential PET-MAD, first guess at the structure, which DFT may not use (6 atoms): 12 s on 4 vCPUs (AMD EPYC).", "Our DFT code, r²SCAN single point, 10 runs: from 8 s (6 atoms, 300 k-points, light settings) to 28 s (12 atoms, 150 k-points, spin-polarised, light settings) on 4 vCPUs (AMD EPYC), summing to 2.4 min.", "Our DFT code, r²SCAN single point, 2 runs (12 atoms, spin-polarised, light settings): 15 s (150 k-points) and 18 s (210 k-points) on 16 vCPUs (AMD EPYC).", "Our DFT code, r²SCAN relaxation (6 atoms, 360 k-points, 5 steps): 21 s on 4 vCPUs (AMD EPYC).", "Our DFT code, r²SCAN single point with band energies (6 atoms, 384 k-points, bands at 330 k-points): 8 s on 16 vCPUs (AMD EPYC).", "Our DFT code, r²SCAN single point with density of states (6 atoms, 162 k-points, 1,296-point k-mesh for the density of states): 14 s on 4 vCPUs (AMD EPYC).", "Our DFT code, r²SCAN+SOC single point with density of states (6 atoms, 162 k-points, 1,296-point k-mesh for the density of states): 17 s on 16 vCPUs (AMD EPYC).", "Together these used 28 vCPU-minutes."]}}